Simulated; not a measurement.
{"formula": "ErCuPb", "space_group": "P6_3mc", "property": "Seebeck coefficient against doping and temperature", "of": {"carriers": "electrons"}, "method": {"name": "Boltzmann equation at a constant relaxation time, on r²SCAN's bands with spin–orbit coupling", "program": "VASP 6.6.1 and BoltzTraP2 26.3.1", "known_error": "In our tests on six undoped semimetals at 300 K, it had the wrong sign in four, and missed the measured coefficients by 9 to 177 μV/K. In later tests with our DFT code on ScAs and WSi₂, whose bands overlap by over 1 eV, it had the right signs, and missed their small coefficients by up to 7 μV/K. Our only test on a doped crystal whose bands overlap by over 0.1 eV in r²SCAN was Cu₃SbSe₄, which is really a semiconductor, and there it missed measured coefficients by up to 340 μV/K."}, "notes": ["The bands are VASP's, with its own PAW files, since our DFT code can't give spin–orbit coupling with the PAW files that we made to hold 4f in the core. So their gap without the coupling can differ from the ground state's.", "Each mass is that of one parabolic band with as many electrons and the same conductivity or Seebeck coefficient. Those are of the electrons alone, and count the undoped crystal's own among them.", "The values without an axis are for grains of all orientations side by side.", "While one sign of carrier conducts, the coefficient depends on how the relaxation time changes with energy, and not on its length. The second set of values has scattering in proportion to the density of states, which in doped crystals missed measurements by more, nearly always falling short, and sometimes had the wrong sign. Among undoped semimetals it had the measured sign in CoSi, NbP, NbAs, TaAs and ScAs, but on r²SCAN's bands not in Fe₂VAl.", "Doping only moves the Fermi level in the static crystal's bands, which is crude at 10²¹ per cm³. Phonon drag and polarons are left out, and whether the crystal can be so doped or so heated isn't calculated.", "The remaining notes are on the crystal's structure and ground state.", "A real form can lie above another if it is made at high pressure or temperature. DFT can also misrank two forms, as r²SCAN puts rutile above anatase, and hcp Co above bcc.", "Er is calculated as trivalent, with its 4f electrons held in the core, so their moment and levels are left out. Its PAW file is pslibrary's, regenerated with an added f projector that was set by agreement with VASP.", "The ground state's values with spin–orbit coupling are our DFT code's without it, plus the changes that VASP finds in r²SCAN, since our DFT code can't add it with our PAW files that hold 4f electrons in the core."], "caution": "Some of these results are doubtful; see the notes after them.", "values": {"net_doping_per_cm3": [1e+18, 1e+19, 1e+20, 1e+21], "seebeck_coefficient_microvolt_per_K": {"300 K": [-14, -14, -14, -13], "600 K": [-26, -26, -27, -27], "900 K": [-34, -34, -35, -39]}, "seebeck_coefficient_with_scattering_by_density_of_states_microvolt_per_K": {"300 K": [3, 3, 4, 9], "600 K": [10, 10, 10, 16], "900 K": [13, 13, 14, 18]}, "seebeck_coefficient_by_axis_microvolt_per_K": {"a": {"300 K": [-14, -14, -13, -12], "600 K": [-26, -26, -26, -24], "900 K": [-34, -34, -34, -33]}, "c": {"300 K": [-16, -16, -17, -22], "600 K": [-28, -28, -31, -45], "900 K": [-33, -34, -39, -62]}}, "conductivity_over_relaxation_time_1e18_per_ohm_m_s": {"300 K": [81, 81, 83, 110], "600 K": [80, 80, 83, 110], "900 K": [81, 81, 83, 100]}, "conductivity_over_relaxation_time_by_axis_1e18_per_ohm_m_s": {"a": {"300 K": [100, 100, 110, 130], "600 K": [100, 100, 110, 130], "900 K": [100, 100, 100, 130]}, "c": {"300 K": [36, 36, 37, 53], "600 K": [37, 37, 38, 53], "900 K": [39, 39, 40, 55]}}, "undoped_seebeck_coefficient_microvolt_per_K": {"300 K": -14, "600 K": -26, "900 K": -34}, "undoped_seebeck_coefficient_with_scattering_by_density_of_states_microvolt_per_K": {"300 K": 3, "600 K": 10, "900 K": 13}, "undoped_seebeck_coefficient_by_axis_microvolt_per_K": {"a": {"300 K": -14, "600 K": -26, "900 K": -34}, "c": {"300 K": -16, "600 K": -28, "900 K": -33}}, "undoped_conductivity_over_relaxation_time_1e18_per_ohm_m_s": {"300 K": 81, "600 K": 80, "900 K": 81}, "undoped_conductivity_over_relaxation_time_by_axis_1e18_per_ohm_m_s": {"a": {"300 K": 100, "600 K": 100, "900 K": 100}, "c": {"300 K": 36, "600 K": 37, "900 K": 39}}, "undoped_carriers_of_each_sign_per_cm3": {"300 K": 4.6e+20, "600 K": 4.8e+20, "900 K": 5.4e+20}, "fermi_level_above_the_conduction_band_bottom_eV": {"300 K": [0.18, 0.19, 0.2, 0.34], "600 K": [0.18, 0.18, 0.19, 0.33], "900 K": [0.16, 0.16, 0.18, 0.31]}, "conductivity_mass_in_electron_masses": {"300 K": [0.36, 0.36, 0.38, 0.49], "600 K": [0.39, 0.39, 0.4, 0.51], "900 K": [0.44, 0.44, 0.45, 0.54]}, "seebeck_mass_in_electron_masses": {"300 K": [0.97, 0.97, 0.96, 1.1], "600 K": [1.0, 1.0, 1.0, 1.1], "900 K": [1.1, 1.1, 1.1, 1.1]}, "highest_power_factor_over_relaxation_time_1e10_W_per_m_K2_s": {"300 K": 1.9, "600 K": 7.8, "900 K": 16}, "doping_at_that_power_factor_per_cm3": {"300 K": 1e+21, "600 K": 1e+21, "900 K": 1e+21}, "seebeck_coefficient_at_that_power_factor_microvolt_per_K": {"300 K": -13, "600 K": -27, "900 K": -39}, "overlap_of_these_bands_eV": 1.02}, "structure": {"cell": {"a": 4.544, "c": 7.307}, "sites": [["Er", "2a", 0, 0, 0], ["Cu", "2b", "1/3", "2/3", 0.1662], ["Pb", "2b", "1/3", "2/3", 0.7694]], "relaxed_in": "r²SCAN", "starting_structure": "a calculated one from the Materials Project"}, "ground_state": {"method": "r²SCAN", "program": "our DFT code", "energy_above_hull_meV_per_atom": 29, "magnetic_order_without_4f_moments": "none"}, "notes_on_the_results": {"notes": ["The undoped crystal's own electrons and holes change the coefficient by 10 μV/K or more up to 10²¹ per cm³ at 300 K, up to 10²¹ at 600 K and up to 10²¹ at 900 K, and the second set's often at heavier doping and lower temperature too. Those values hang on the overlap, and on giving electrons and holes the same relaxation time. r²SCAN can close a real gap. In our DFT code and without spin–orbit coupling, HSE06 gives these bands no gap.", "The bands have an overlap of 1.02 eV, against an overlap of 1.03 eV without spin–orbit coupling. A narrow gap or an overlap can change much with the method, and these results with it. The 4f electrons of Er are held in the core. That leaves out their moments, which would scatter the carriers, and their levels, which may lie in the gap and trap them.", "Within 0.3 eV of their bottom, the conduction bands have minima at M (3 valleys). Valleys with a barrier of under 15 meV between them count as one.", "BoltzTraP2 interpolated the bands from 670 k-points that symmetry leaves distinct, and misses further points in and around the overlap by about 2 meV.", "If the real crystal has a gap, even HSE06 may leave it too narrow or closed, since the structure was relaxed without one, which can move the bonds that set it.", "The undoped values hang on the overlap, and the coefficient above all on the assumption that electrons and holes have the same relaxation time. At 300, 600 and 900 K the two sets disagree even in its sign, so the bands alone don't settle it.", "The highest power factor is sought among the dopings of 10¹⁷ to 10²¹ per cm³ that give the coefficient the carriers' own sign, and leave the Fermi level within 0.5 eV of the overlap. At 300, 600 and 900 K it is still rising at one of those limits. At 300, 600 and 900 K its coefficient is under 100 μV/K in size, so the carriers' own conduction of heat would leave a poor thermoelectric.", "The remaining notes are on the crystal's structure and ground state.", "The crystal lies 29 meV per atom above another structure of this formula, one built by analogy with a form of ErAuPb, in space group F-43m."]}, "run_times": {"this_property": ["VASP, r²SCAN single point, 2 runs (6 atoms): 37 s (48 k-points, light settings) and 4.4 min (486 k-points) on 4 vCPUs.", "VASP, r²SCAN single point with band energies (6 atoms, 486 k-points, bands at 95 k-points): 2.0 min on 16 vCPUs (AMD EPYC).", "VASP, r²SCAN+SOC single point with band energies, 4 runs (6 atoms, 486 k-points): from 14 min (bands at 30 k-points) to 48 min (bands at 243 k-points) on 16 vCPUs (AMD EPYC), summing to 2.5 h.", "BoltzTraP2, band interpolation and Boltzmann transport (6 atoms, 22 bands, 670 irreducible k-points): 55 s on 4 vCPUs (AMD EPYC).", "BoltzTraP2, band interpolation and search for valleys (6 atoms, 22 bands, 670 irreducible k-points): 38 s on 4 vCPUs (AMD EPYC).", "Together these used 42 vCPU-hours."]}}